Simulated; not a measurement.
{"formula": "Sc2ZrZn", "space_group": "P4mm", "property": "electric field gradients and quadrupole couplings", "method": {"name": "r²SCAN", "program": "dft", "known_error": "In our tests on 74 crystals, none a known magnet or with a U, 83 quadrupole couplings lay typically 10% from the measured ones, but small ones can be far off, and in four salts with nearly degenerate d orbitals Fe's Mössbauer splittings were mostly 1.6 to 3 times too large."}, "notes": ["The gradients are for atoms at rest. Vzz is the tensor's principal value of largest size. A coupling is the size of eQVzz/h, for the isotope's tabulated quadrupole moment Q (Stone, IAEA, INDC(NDS)-0833, 2021). A site's number counts its element's sites in the structure's order.", "The gradients are those of the magnetic state, whose order, uneven filling of the orbitals or slight distortion can give a site a gradient or an asymmetry that the structure's symmetry forbids. Where it makes a site's atoms differ, the largest is given. An NQR line leaves out the hyperfine field of that order, which would split it."], "caution": "Some of these results are doubtful; see the notes after them.", "values": {"sites": {"Sc1": {"Vzz_1e21_V_per_m2": -0.22, "asymmetry": 0.0, "Vzz_axis": "along c", "isotope": "45Sc", "quadrupole_coupling_size_MHz": 1.15, "highest_NQR_line_MHz": 0.247}, "Sc2": {"Vzz_1e21_V_per_m2": 0.05, "asymmetry": 0.0, "Vzz_axis": "along c", "isotope": "45Sc", "quadrupole_coupling_size_MHz": 0.283, "highest_NQR_line_MHz": 0.061}, "Zr": {"Vzz_1e21_V_per_m2": 0.62, "asymmetry": 0.0, "isotope": "91Zr", "quadrupole_coupling_size_MHz": 2.65, "highest_NQR_line_MHz": 0.796}, "Zn": {"Vzz_1e21_V_per_m2": -1.69, "asymmetry": 0.0, "isotope": "67Zn", "quadrupole_coupling_size_MHz": 4.99, "highest_NQR_line_MHz": 1.5}}}, "structure": {"cell": {"a": 3.27, "c": 8.073}, "sites": [["Sc", "1a", 0, 0, 0], ["Sc", "1b", 0.5, 0.5, 0.2986], ["Zr", "1a", 0, 0, 0.5667], ["Zn", "1b", 0.5, 0.5, 0.7904]], "relaxed_in": "r²SCAN", "starting_structure": "a calculated one from the Alexandria database"}, "ground_state": {"method": "r²SCAN", "program": "dft", "energy_above_hull_meV_per_atom": 85, "magnetic_order": "antiferromagnetic"}, "notes_on_the_results": {"notes": ["At Zr and Zn, a coarser mesh of k-points may change the gradient by up to a quarter, or by 0.04 × 10²¹ V/m² where it is small.", "The remaining notes are on the crystal's structure and ground state.", "DFT often gives a metal weak moments that the real one lacks, so this one's may not be real."]}, "run_times": {"this_property": ["r²SCAN single point with electric field gradients, 2 runs (8 atoms, spin-polarised): 95 s (1,176 k-points) and 3.2 min (2,352 k-points) on 16 vCPUs (Intel Xeon)."]}}